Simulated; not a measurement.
{"formula": "ZrTa5Mo6", "space_group": "Immm", "property": "electric field gradients and quadrupole couplings", "method": {"name": "r²SCAN", "program": "dft", "known_error": "In our tests on 74 crystals, 83 quadrupole couplings of various elements lay typically 10% from the measured ones, and within 25% four times in five, though small ones can be far off."}, "notes": ["The gradients are for atoms at rest. Vzz is the tensor's principal value of largest size. A coupling is the size of eQVzz/h, for the isotope's tabulated quadrupole moment Q (Stone, IAEA, INDC(NDS)-0833, 2021). A site's number counts its element's sites in the structure's order.", "Spin–orbit coupling is left out, which can move the gradients at and beside Ta. In our tests it moved some heavy elements' by next to nothing, and Bi's in Bi₂Se₃ by over half."], "caution": "Some of these results are doubtful; see the notes after them.", "values": {"sites": {"Zr": {"Vzz_1e21_V_per_m2": -1.15, "asymmetry": 0.1, "isotope": "91Zr", "quadrupole_coupling_size_MHz": 4.92, "highest_NQR_line_MHz": 1.47}, "Ta1": {"Vzz_1e21_V_per_m2": 3.45, "asymmetry": 0.87, "isotope": "181Ta", "quadrupole_coupling_size_MHz": 265, "highest_NQR_line_MHz": 52.1}, "Ta2": {"Vzz_1e21_V_per_m2": null}, "Ta3": {"Vzz_1e21_V_per_m2": null}, "Mo1": {"Vzz_1e21_V_per_m2": 2.87, "asymmetry": 0.71, "Vzz_axis": "along a", "isotope": "95Mo", "quadrupole_coupling_size_MHz": 1.53, "highest_NQR_line_MHz": 0.424}, "Mo2": {"Vzz_1e21_V_per_m2": 2.76, "asymmetry": 0.04, "Vzz_axis": "along its bonds to Ta and Zr", "isotope": "95Mo", "quadrupole_coupling_size_MHz": 1.47, "highest_NQR_line_MHz": 0.44}}}, "structure": {"cell": {"a": 4.57, "b": 6.469, "c": 13.719}, "sites": [["Zr", "2a", 0, 0, 0], ["Ta", "2d", 0.5, 0, 0.5], ["Ta", "4i", 0, 0, 0.3333], ["Ta", "4j", 0.5, 0, 0.168], ["Mo", "4h", 0, 0.2451, 0.5], ["Mo", "8l", 0, 0.2524, 0.1686]], "relaxed_in": "r²SCAN", "starting_structure": "a calculated one from the Alexandria database"}, "ground_state": {"method": "r²SCAN", "program": "dft", "energy_above_hull_meV_per_atom": 46, "magnetic_order": "none"}, "notes_on_the_results": {"notes": ["In 10²¹ V/m², Vzz comes out as +0.96 (asymmetry 0.57) at Ta2 and −1.43 (asymmetry 0.66) at Ta3. That isn't given as a value, since it changes much with the k-points.", "At Mo1, a coarser mesh of k-points changes the gradient by 12%.", "At Mo2, a coarser mesh of k-points changes the gradient by 10%.", "By Löwdin's projections, Mo1's d orbitals hold 5.43 electrons, and dxy + dx²−y² − (dxz + dyz)/2 − dz² is −0.02, with z along the axis of Vzz; Mo2's d orbitals hold 5.41 electrons, and dxy + dx²−y² − (dxz + dyz)/2 − dz² is −0.02, with z along the axis of Vzz. These counts move charge from anions to cations, so they compare only between sites with like neighbours, and to about 0.03 electron. A positive imbalance makes Vzz more positive, but uneven p orbitals, which aren't counted, often outweigh it.", "At Zr and Ta1, a coarser mesh of k-points may change the gradient by up to a quarter, or by 0.04 × 10²¹ V/m² where it is small.", "Where the asymmetry is near 1, Vzz's sign and axis say little."]}, "run_times": {"this_property": ["r²SCAN single point with electric field gradients, 2 runs (12 atoms): 11 s (480 k-points) and 15 s (960 k-points) on 16 vCPUs (AMD EPYC).", "r²SCAN single point (12 atoms, 480 k-points): 14 s on 16 vCPUs (AMD EPYC).", "Together these used 11 vCPU-minutes."]}}